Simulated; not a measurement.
{"formula": "Cs2RbAu3", "space_group": "P4/mmm", "property": "relaxed structure and formation energy", "method": {"name": "r²SCAN", "program": "our DFT code", "known_error": "On alloys and other crystals with few anions or none in our tests, it missed measured formation enthalpies by 0.05 eV per atom and volumes by 1.5% on average. Its competing phases and elements may have used any of our builds. Put on one zero, their energies agreed within 0.13 meV per atom in nine of ten, but about one magnetic run in fifty ended in another state."}, "notes": ["A learned potential took the relaxation's first steps, and DFT finished it. No distortion of lower symmetry was looked for, except any that an order of spins or orbitals brings, so the crystal may be unstable against one.", "The values with spin–orbit coupling rest on a further run, with no atom moved. All the others leave it out. In our tests on six compounds, our DFT code and VASP differed by 0.01 eV per atom on average in the coupling's effect on the formation energy.", "The hull is built from a list of measured and predicted phases of these elements, in the same method. Most of those were relaxed by a learned potential and then loosely by DFT, which in a few left the potential's cell as it was.", "In our tests the cohesive energies of 22 transition metals missed by 0.4 eV per atom on average, and a compound carries its elements' errors in proportion.", "A label such as Au1 counts that element's sites, in the structure's order.", "The formation energy is relative to bcc Cs, bcc Rb and fcc Au.", "Our list of phases has no other structure of this formula, so none was compared.", "In an intermetallic compound, boride, carbide or silicide of a transition metal, the gap in r²SCAN can be too wide as well as too narrow."], "values": {"formation_energy_eV_per_atom": -0.34, "energy_above_hull_meV_per_atom": 13, "cohesive_energy_eV_per_atom": 2.4, "band_gap_eV": 1.02, "gap_is_direct": false, "least_direct_gap_eV": 1.82, "density_g_per_cm3": 6.98, "volume_Å3_per_atom": 37.38, "magnetic_order": "none", "formation_energy_with_spin_orbit_eV_per_atom": -0.279, "band_gap_with_spin_orbit_eV": 0.99, "least_direct_gap_with_spin_orbit_eV": 1.41, "dimensions_of_bonding": 3, "is_polar": false, "nearest_neighbours_Å": {"Rb–Au": 3.55, "Cs–Au": 3.69}, "neighbours": {"Cs": "8 Au (4 at 3.69 and 4 at 3.71 Å), 1 Rb at 4.14 Å and 5 Cs (4 at 4.22 and 1 at 4.33 Å)", "Rb": "8 Au at 3.55 Å and 2 Cs at 4.14 Å", "Au1": "8 Cs at 3.69 Å", "Au2": "4 Rb at 3.55 Å and 4 Cs at 3.71 Å"}, "shortest_distances_of_other_pairs_Å": {"Au–Au": 3.84}, "lowest_mixture_of_other_formulas": [{"formula": "CsAu", "space_group": "Cmcm", "share_of_atoms": 0.667, "formation_energy_eV_per_atom": -0.366, "structure_is_from": "Alexandria"}, {"formula": "RbAu", "space_group": "Cmcm", "share_of_atoms": 0.333, "formation_energy_eV_per_atom": -0.326, "structure_is_from": "Alexandria"}], "energy_above_that_mixture_meV_per_atom": 13}, "structure": {"cell": {"a": 4.218, "c": 12.606}, "sites": [["Cs", "2g", 0, 0, 0.3281], ["Rb", "1a", 0, 0, 0], ["Au", "1d", 0.5, 0.5, 0.5], ["Au", "2h", 0.5, 0.5, 0.1524]], "relaxed_in": "r²SCAN", "before_relaxation": {"source": "a calculated one from the Alexandria database", "space_group": "P4/mmm", "cell": {"a": 4.3, "c": 12.86}, "sites": [["Cs", "2g", 0, 0, 0.3287], ["Rb", "1a", 0, 0, 0], ["Au", "1d", 0.5, 0.5, 0.5], ["Au", "2h", 0.5, 0.5, 0.1542]]}}, "notes_on_the_results": {"notes": ["The CsAu in the mixture lies 6 meV per atom below a measured form, which is in space group Pm-3m (COD 1517937).", "The RbAu in the mixture lies 24 meV per atom below a measured form, which is in space group Pm-3m (COD 1517938).", "The relaxed crystal is itself among the listed phases, one from Alexandria.", "No moments survive from a start with parallel spins.", "The band gap is indirect, from A to X. The least direct gap lies at A."]}, "run_times": {"relaxation_and_ground_state": ["The learned potential PET-MAD, first guess at the structure, which DFT may not use (6 atoms): 6 s on 4 vCPUs (AMD EPYC).", "Our DFT code, r²SCAN single point, 2 runs (6 atoms): 4 s (32 k-points) and 8 s (50 k-points, spin-polarised) on 4 vCPUs (Intel Xeon).", "Our DFT code, r²SCAN relaxation, 2 runs (6 atoms): 8 s (50 k-points, 6 steps) and 21 s (243 k-points, 4 steps) on 4 vCPUs (Intel Xeon).", "Our DFT code, r²SCAN single point with band energies, 2 runs (6 atoms, 50 k-points): 5 s (bands at 10 k-points) and 12 s (bands at 42 k-points) on 4 vCPUs (Intel Xeon).", "Our DFT code, r²SCAN+SOC single point with band energies (6 atoms, 32 k-points, bands at 9 k-points): 12 s on 4 vCPUs (Intel Xeon).", "Together these used 5.1 vCPU-minutes."]}}